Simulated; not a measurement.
{"property": "binding energies and charge levels of a defect pair", "host": "bulk hexagonal BN", "formula": "BN", "space_group": "P6_3/mmc", "defect": "C on a site of N next to Mg on a site of B", "symbol": "C_N–Mg_B", "method": "The defects' values and the gaps are calculated by DFT, and not measured. The main ones are the hybrid HSE06's, with PBE0's and r²SCAN's beside them where those were obtained. The program is the DFT code, a plane-wave PAW code, at 420 eV, with one mean-value k-point in each supercell. In every functional the cell is held at the measured lattice, and the host's sites and the distances between them are r²SCAN's. At each charge r²SCAN relaxed many starts in the small cell (sites, bonds made or broken, spins and random moves), and the best of those in the main cell. HSE06 then relaxed the best few at the charges that might be stable, with further starts where a carrier might settle on one atom. PBE0, whose gap is wider, relaxed HSE06's lowest states again. Charged cells have Kumagai and Oba's correction (Phys. Rev. B 89, 195205), by our own code, with the static permittivity. Band edges are the perfect crystal's in the same functional, a hybrid's from a coarse mesh plus r²SCAN's change to a fine one, and they aren't shifted to the measured gap. As a check of the size, r²SCAN's lowest structures were relaxed again in the large cell. There is no spin–orbit coupling, dispersion term or vibrational energy. Each run's spin is collinear and fixed. Open shells with no net spin were tried only on dangling bonds in a covalent crystal, or where some moments had turned over by themselves. Holes on separate anions were mostly tried only with parallel spins, so their net spin is undecided.", "known_error": "Against 60 measured levels of pairs, most of them in Si and none a deep one in an oxide, this method's HSE06 missed by 0.09 eV on average and by at most 0.42, so close levels or spins may be in the wrong order, and 14 of the 60 came out metastable or at or beyond a band's edge. Against 18 measured binding energies HSE06 missed by 0.21 eV on average and by at most 0.74, nearly always binding too strongly. Other functionals' values weren't checked against measurements. Levels in wide-gap oxides and nitrides are probably less sure, since they move with the share of exact exchange. The large cell moved about 95% of r²SCAN's levels and bindings by 0.09 eV or less, though it tends to move a layered host's further. Searching 61 defects again, with three times the random moves, found a lower state in HSE06 for 5 of them, by 0.2 to 0.5 eV, and at 7 of 183 stable charges.", "definitions": "The two parts are nearest neighbours of their kinds of site, except where an atom has left its site and joins them, and an interstitial lies beside its partner or on an atom beside it. A binding energy is the separate parts' energy less the pair's, so it's positive where they attract. At a fixed charge the parts share it in the cheapest way that their counted states allow, which may leave a hole (h⁺) or an electron (e⁻) to the crystal. At a given Fermi level each has its own stable charge, and electrons come and go at that level. A neutral defect is the lowest of its neutral state and its charged ones with their carriers given to the crystal, at the band's edge or self-trapped. Each charge has the lowest sites, shape and spin that were found for it, so a level may join states on unlike sites. Levels are thermodynamic. Stable charges, structures and unlabelled values are HSE06's. A level at or just beyond an edge is of a localised state, and may lie inside the real gap, above all where HSE06's is too narrow. Another functional's values are for the same charges, from its own valence band, and may lie outside its own gap. They're left out where no such state was obtained in it, or its lowest isn't counted. A state isn't counted if a carrier has over 30% of its weight spread on the far half of the atoms, so shallow, hydrogen-like levels are missing, and such a donor or acceptor shows as charged across the gap. Nor is one in which the host breaks down at an extreme charge, by joining its anions with more holes than the parts bring or by further atoms leaving their sites, though most that have a milder charge's shape do count, as do most pairs with v_O at +2. Such states weren't searched in full. A state's energy is its cell's less the perfect cell's, with its electrons exchanged at the valence band's top and no reservoir for its atoms. Its nearest atoms are in Å from its middle. An atom's moment is the spin in its share of the cell, which can be a neighbour's dangling bond's. A small v is a vacancy.", "notes_with_values_in_HSE06_unless_they_name_another_method": ["Some of these results are doubtful; see the notes after them."], "band_gap_eV": {"HSE06": 5.55, "PBE0": 6.3, "r2SCAN": 4.79}, "binding_energies": {"at_fixed_charge": [{"reaction": "C_N(0) + Mg_B(+1) → C_N–Mg_B(+1)", "binding_eV": {"HSE06": 0.86, "PBE0": 0.87, "r2SCAN": 0.82, "r2SCAN_in_the_large_cell": 0.8}}, {"reaction": "C_N(0) + Mg_B(0) → C_N–Mg_B(0)", "binding_eV": {"HSE06": 1.07, "PBE0": 1.07, "r2SCAN": 1.0, "r2SCAN_in_the_large_cell": 0.97}}, {"reaction": "C_N(0) + Mg_B(-1) → C_N–Mg_B(-1)", "binding_eV": {"HSE06": 0.67, "PBE0": 0.66, "r2SCAN": 0.79, "r2SCAN_in_the_large_cell": 0.87}}, {"reaction": "C_N(-1) + Mg_B(-1) → C_N–Mg_B(-2)", "binding_eV": {"HSE06": 0.43, "PBE0": 0.43, "r2SCAN": 0.39, "r2SCAN_in_the_large_cell": 0.44}}], "by_fermi_level_in_HSE06": [{"fermi_level": "the valence band's top", "reaction": "C_N(+1) + Mg_B(+1) + e⁻ → C_N–Mg_B(+1)", "binding_eV": {"HSE06": 0.8}}, {"fermi_level": "mid-gap", "reaction": "C_N(-1) + Mg_B(-1) → C_N–Mg_B(-2)", "binding_eV": {"HSE06": 0.43}}, {"fermi_level": "the conduction band's bottom", "reaction": "C_N(-1) + Mg_B(-1) → C_N–Mg_B(-2)", "binding_eV": {"HSE06": 0.43}}], "between_neutral_defects_in_HSE06": {"binding_eV": {"HSE06": 1.07}, "with_their_carriers_in_the_crystal": []}}, "stable_charges_in_HSE06": [1, 0, -1, -2], "charge_transition_levels": [{"transition": "(+1/0)", "above_valence_band_eV": {"HSE06": 0.78, "PBE0": 1.14, "r2SCAN": 0.39, "r2SCAN_in_the_large_cell": 0.43}, "below_conduction_band_in_HSE06_eV": 4.78}, {"transition": "(0/-1)", "above_valence_band_eV": {"HSE06": 2.26, "PBE0": 2.63, "r2SCAN": 1.74, "r2SCAN_in_the_large_cell": 1.72}, "below_conduction_band_in_HSE06_eV": 3.29}, {"transition": "(-1/-2)", "above_valence_band_eV": {"HSE06": 2.67, "PBE0": 3.04, "r2SCAN": 2.33, "r2SCAN_in_the_large_cell": 2.41}, "below_conduction_band_in_HSE06_eV": 2.88}], "parts_alone": {"C_N": {"stable_charges_in_HSE06": [1, 0, -1], "charge_transition_levels": [{"transition": "(+1/0)", "above_valence_band_eV": {"HSE06": 0.07, "PBE0": 0.4, "r2SCAN": -0.17, "r2SCAN_in_the_large_cell": -0.15}, "below_conduction_band_in_HSE06_eV": 5.48}, {"transition": "(0/-1)", "above_valence_band_eV": {"HSE06": 2.43, "PBE0": 2.81, "r2SCAN": 1.93, "r2SCAN_in_the_large_cell": 1.98}, "below_conduction_band_in_HSE06_eV": 3.12}]}, "Mg_B": {"stable_charges_in_HSE06": [1, 0, -1], "charge_transition_levels": [{"transition": "(+1/0)", "above_valence_band_eV": {"HSE06": 0.98, "PBE0": 1.35, "r2SCAN": 0.57, "r2SCAN_in_the_large_cell": 0.61}, "below_conduction_band_in_HSE06_eV": 4.57}, {"transition": "(0/-1)", "above_valence_band_eV": {"HSE06": 1.85, "PBE0": 2.22, "r2SCAN": 1.53, "r2SCAN_in_the_large_cell": 1.61}, "below_conduction_band_in_HSE06_eV": 3.7}]}}, "states": [{"method": "HSE06", "charge": 3, "stable_for_fermi_levels_eV": null, "net_spin_μB": 1, "structure": "One B lies between the sites, with 2 N at 1.41 to 1.54 Å and 1 C at 1.53 Å. One Mg lies between the sites, with 3 N at 1.95 to 2.10 Å. One C lies between the sites, with 1 N at 1.33 Å and 2 B at 1.53 to 1.72 Å. A 3-fold site of B is empty, 2.74 Å from the B, 1.22 Å from the Mg and 2.65 Å from the C. A 3-fold site of N is empty, 2.01 Å from the B, 1.83 Å from the Mg and 1.28 Å from the C. A 3-fold site of B is empty, 1.36 Å from the B, 2.67 Å from the Mg and 1.05 Å from the C. Its largest moments, in μB, are 0.61 on N and 0.20 on N.", "energy_eV": {"HSE06": -1625.418}, "of_which_Kumagai_Oba_correction_eV": 3.116}, {"method": "HSE06", "charge": 2, "stable_for_fermi_levels_eV": null, "net_spin_μB": 2, "structure": "One C lies on a 3-fold site of N, with 2 B at 1.52 Å. One Mg lies between the sites, with 3 N at 2.00 to 2.07 Å, 1 C at 2.26 Å and 2 B at 2.57 Å. A 3-fold site of B is empty, 1.53 Å from the C and 1.41 Å from the Mg. Those two atoms are 2.26 Å apart. Its largest moments, in μB, are 0.58 on N, 0.57 on N and 0.28 on C.", "energy_eV": {"HSE06": -1626.179}, "of_which_Kumagai_Oba_correction_eV": 1.437}, {"method": "HSE06", "charge": 1, "stable_for_fermi_levels_eV": [0.0, 0.78], "net_spin_μB": 1, "structure": "One Mg lies between the sites, with 3 N at 2.01 to 2.10 Å, 1 C at 2.10 Å and 2 B at 2.60 Å. One C lies on a 3-fold site of N, with 2 B at 1.49 Å and 1 Mg at 2.10 Å. A 3-fold site of B is empty, 1.38 Å from the Mg and 1.59 Å from the C. Those two atoms are 2.10 Å apart. Its largest moments, in μB, are 0.47 on N, 0.47 on N and -0.10 on C.", "energy_eV": {"HSE06": -1626.686}, "of_which_Kumagai_Oba_correction_eV": 0.396, "nearest_atoms": ["Mg 0.00 -0.58 0.89", "C 0.00 1.08 -0.40", "B 1.35 1.68 -0.64", "B -1.35 1.67 -0.64", "N -1.35 -1.25 -0.44", "N 1.35 -1.25 -0.44"], "next_state_found": {"method": "HSE06", "higher_by_eV": {"HSE06": 0.22}, "net_spin_μB": 3, "structure": "One C lies 0.33 Å from a 3-fold site of N, with 2 B at 1.51 Å. One Mg lies between the sites, with 3 N at 1.97 to 2.12 Å and 1 C at 2.18 Å. A 3-fold site of B is empty, 1.58 Å from the C and 1.26 Å from the Mg. Those two atoms are 2.18 Å apart. Its largest moments, in μB, are 1.32 on C, 0.48 on N and 0.47 on N."}}, {"method": "HSE06", "charge": 0, "stable_for_fermi_levels_eV": [0.78, 2.26], "net_spin_μB": 0, "structure": "One Mg lies between the sites, with 3 N at 1.93 to 2.15 Å and 1 C at 2.12 Å. One C lies on a 3-fold site of N, with 2 B at 1.47 to 1.48 Å and 1 Mg at 2.12 Å. A 3-fold site of B is empty, 1.24 Å from the Mg and 1.56 Å from the C. Those two atoms are 2.12 Å apart.", "energy_eV": {"HSE06": -1625.911}, "of_which_Kumagai_Oba_correction_eV": 0, "nearest_atoms": ["Mg 0.47 0.27 0.88", "C -0.92 -0.51 -0.52", "B -2.08 0.39 -0.54", "B -0.69 -1.97 -0.53", "N 0.39 1.80 -0.31", "N 1.80 -0.58 -0.23"], "next_state_found": {"method": "HSE06", "higher_by_eV": {"HSE06": 0.34}, "net_spin_μB": 2, "structure": "One Mg lies between the sites, with 3 N at 1.90 to 2.18 Å and 1 C at 2.16 Å. One C lies 0.41 Å from a 3-fold site of N, with 2 B at 1.51 Å. A 3-fold site of B is empty, 1.16 Å from the Mg and 1.60 Å from the C. Those two atoms are 2.16 Å apart. Its largest moments, in μB, are 1.35 on C."}}, {"method": "HSE06", "charge": -1, "stable_for_fermi_levels_eV": [2.26, 2.67], "net_spin_μB": 1, "structure": "One Mg lies between the sites, with 3 N at 1.94 to 2.04 Å and 1 C at 2.15 Å. One C lies on a 3-fold site of N, with 3 B at 1.49 Å and 1 Mg at 2.15 Å. A 3-fold site of B is empty, 1.23 Å from the Mg and 3.38 Å from the C. Those two atoms are 2.15 Å apart. Its largest moments, in μB, are 0.65 on N.", "energy_eV": {"HSE06": -1623.652}, "of_which_Kumagai_Oba_correction_eV": 0.273, "nearest_atoms": ["Mg 0.00 -0.02 -0.31", "C 0.00 0.01 1.84", "B 0.00 1.50 1.90", "B 1.29 -0.73 1.91", "B -1.29 -0.73 1.91", "N 1.38 -0.74 -1.47", "N -1.39 -0.74 -1.46", "N 0.00 1.62 -1.52"], "next_state_found": {"method": "HSE06", "higher_by_eV": {"HSE06": 0.31}, "net_spin_μB": 1, "structure": "One Mg lies between the sites, with 3 N at 1.91 to 2.26 Å and 1 C at 2.06 Å. One C lies 0.52 Å from a 3-fold site of N, with 2 B at 1.46 Å and 1 Mg at 2.06 Å. A 3-fold site of B is empty, 1.07 Å from the Mg and 1.65 Å from the C. Those two atoms are 2.06 Å apart. Its largest moments, in μB, are 0.76 on C."}}, {"method": "HSE06", "charge": -2, "stable_for_fermi_levels_eV": [2.67, 5.55], "net_spin_μB": 0, "structure": "One Mg lies between the sites, with 3 N at 1.91 to 1.92 Å and 1 C at 2.21 Å. One C lies on a 3-fold site of N, with 3 B at 1.48 Å. A 3-fold site of B is empty, 1.14 Å from the Mg and 3.35 Å from the C. Those two atoms are 2.21 Å apart.", "energy_eV": {"HSE06": -1620.98}, "of_which_Kumagai_Oba_correction_eV": 1.218, "nearest_atoms": ["Mg 0.00 0.00 -0.36", "C 0.00 0.00 1.85", "B 1.28 -0.74 1.92", "B -1.28 -0.74 1.92", "B 0.00 1.48 1.92", "N 1.40 -0.78 -1.41", "N -1.40 -0.78 -1.41", "N 0.00 1.65 -1.32"]}], "search": {"charges_tried": [-4, -3, -2, -1, 0, 1, 2, 3, 4], "r2SCAN_relaxations_in_the_small_cell": 499, "r2SCAN_relaxations_in_the_main_cell": 49, "HSE06_relaxations": 31}, "host_crystal": {"lattice": "measured (Wyckoff, Crystal Structures, volume 1, 1963), with the atoms relaxed in r²SCAN", "primitive_cell_Å": ["2.5040 0.0000 0.0000", "-1.2520 2.1685 0.0000", "0.0000 0.0000 6.6610"], "atoms_Å": ["B 0.0000 1.4457 1.6652", "B 1.2520 0.7228 4.9958", "N 0.0000 1.4457 4.9958", "N 1.2520 0.7228 1.6652"], "static_permittivity_in_r2SCAN_xx_yy_zz": [6.2, 6.2, 3.1], "supercells": {"small": {"atoms": 96, "nearest_image_Å": 10}, "main": {"atoms": 168, "nearest_image_Å": 12.8, "matrix": [[-2, 3, -1], [-2, 3, 1], [5, 3, -1]], "k_point": [0.23, 0.27, 0.25]}, "large": {"atoms": 344, "nearest_image_Å": 15.9}}}, "notes_on_the_results": {"notes_with_values_in_HSE06_unless_they_name_another_method": ["C_N–Mg_B(-1) has rearranged so that its parts' sites are 3.33 Å apart, against 1.45 Å for the nearest such sites, so its binding and levels aren't those of a plain pair on nearest sites. One on neighbouring sites was 0.31 eV higher.", "C_N–Mg_B(-2) has rearranged so that its parts' sites are 3.33 Å apart, against 1.45 Å for the nearest such sites, so its binding and levels aren't those of a plain pair on nearest sites."]}, "run_times": ["search of many r²SCAN relaxations, four at a time, in the small cell, 13 runs (96 atoms): 532 to 1,766 s each on 16 vCPUs (AMD EPYC).", "r²SCAN relaxation, in the main cell, 50 runs: 39 to 265 s each on 8 vCPUs (AMD EPYC, Intel Xeon).", "HSE06 band edges, in the primitive cell (4 atoms): 6 s on 32 vCPUs (AMD EPYC).", "r²SCAN band edges, in the primitive cell, 2 runs (4 atoms): 7 s each on 32 vCPUs (AMD EPYC).", "HSE06 relaxation, in the main cell, 32 runs: 6 to 24 s each on one H100.", "r²SCAN relaxation, in the large cell, 5 runs: 4 to 8 s each on one H100.", "PBE0 relaxation, in the main cell, 5 runs: 5 to 8 s each on one H100.", "PBE0 band edges, in the primitive cell (4 atoms): 7 s on 32 vCPUs (AMD EPYC)."]}